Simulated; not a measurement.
{"fragment": "Ru(hfac)(CO)", "formula": "RuC6HO3F6", "abbreviations": {"hfac": "hexafluoroacetylacetonate, C5HO2F6"}, "face": "Ru(0001)", "about": "Part of a network of reactions for the thermal atomic layer deposition of Ru on itself. The slab was cut from the crystal at rev-vdW-DF2's lattice (a = 2.711, c = 4.276 Å), and is 6.4 Å thick, with its lowest 50% of atoms held. In rev-vdW-DF2's tests of this slab with Cl, CO and an adatom, a finer k-mesh than the energies' moved an energy of adsorption by up to 0.01 eV (0.5%), a wider cell (where the site was the same) by 0.01 eV (0.6%), and more held layers by 0.07 eV (3.3%), where the percentages are of those energies' mean size.", "method": "Plane-wave PAW DFT. rev-vdW-DF2 made the structures and vibrations, from starts that learned potentials proposed, and r²SCAN+rVV10, optB88-vdW and RPBE are single points on those structures. optB88-vdW is close kin to rev-vdW-DF2, so their agreement shows little, and RPBE has no dispersion, so it binds large fragments too weakly. A star marks what is adsorbed. Each fragment is alone in its cell on a clean face, where a film that grows is crowded and rough. Energies are electronic, with no zero-point energy unless they say so. The slab is Ru100, with its lowest 50 atoms held, in a cell of 1.59 nm² by 25 Å, with a dipole correction. Its k-mesh is 2×2 shifted for structures and 3×3 shifted for energies, which are extrapolated from a Gaussian smearing of 0.2 eV. Each energy had a search for lower electronic states. rev-vdW-DF2's also tested for a magnet, and the other methods have spin only where it found one. Free molecules and solids were relaxed in rev-vdW-DF2 too, in cells and meshes of their own, and each method has one cutoff for them and the slab. Atoms count as bonded within 1.22 times the sum of their covalent radii plus 0.1 Å, and hollows of different stacking aren't told apart. Wavenumbers are with the slab held still, so by the reduced mass the stretch of a bond to one of its atoms is too low, by up to about half where that atom is much the lighter.", "search": "The learned potential PET-MAD relaxed 112 starts, which were made by docking it at random sites. It then tried 96 changes to the lowest. Another learned potential relaxed 144 more starts. DFT relaxed 4 of the proposed structures.", "known_errors": ["Against 9 binding energies of H, O and small molecules on Ru, Rh and Ir, derived from measurements, the mean absolute error was 0.33 eV (29% of the mean size) in rev-vdW-DF2, 0.49 (43%) in r²SCAN+rVV10, 0.33 (29%) in optB88-vdW and 0.29 (25%) in RPBE. In rev-vdW-DF2, all of them were too strong. RPBE's error is mostly that of NH₃ and two alkanes, which it binds too weakly or not at all. In rev-vdW-DF2, 7 differences between them of over 0.2 eV (0.61 on average) were 25% off, and 100% had the right sign. So rev-vdW-DF2 missed our pass mark (0.2 eV and 25%, with differences under 50% off and 85% right in sign). Trends between faces are barely tested. No measured case had a halogen, a precursor or a large ligand, or was on Mo or a compound.", "In all 26 whole reactions that were checked against tabulated enthalpies (of metal halides, carbonyls and RuO₄), all four methods put the way from the gaseous precursor to the film too far uphill, by a mean 1.6 to 1.9 eV a molecule (47% to 57% of the mean size). Their spread doesn't show this error, and how it's shared among the steps is unknown.", "A random 75 early fragments were searched again, about three times as hard and from another seed. In rev-vdW-DF2 that found a state over 0.1 eV lower (3% of a mean formation energy) in 6 of them, by at most 0.8 eV. The larger ones among them had had about 50 to 65 starts on PET-MAD, where later ones have 112."], "first_starts_that_became_something_else_on_PET-MAD": {"Ru(CO)* + hfac*": 3, "Ru(CF2C(O)CHC(CF3)O)(CO)* + F*": 3}, "formation_energy_eV": {"reaction": "Ru(solid) + 6 CH4(g) + 3 H2O(g) + 6 HF(g) → Ru(hfac)(CO)* + 17.5 H2(g)", "rev-vdW-DF2": 9.77, "r²SCAN+rVV10": 10.24, "optB88-vdW": 9.34, "RPBE": 13.7, "range": "4.36 eV, 41% of their mean size (0.90 eV without RPBE)", "signs": "agree"}, "in_rev-vdW-DF2": {"bonded": "Ru to 3 Ru; C to 1 Ru (×4); O to 2 Ru", "bonds_to_the_slab_Å": {"Ru1–Ru(s)": [2.36, 2.43, 2.69], "C2–Ru(s)": [2.0], "C5–Ru(s)": [2.33], "C6–Ru(s)": [2.34], "C8–Ru(s)": [2.13], "O9–Ru(s)": [2.16, 2.22]}, "own_bonds_Å": {"Ru1–C2": 2.06, "C2–O3": 1.18, "Ru1–O4": 1.97, "O4–C5": 1.35, "C5–C6": 1.45, "C6–C8": 1.48, "C8–O9": 1.39, "C8–C10": 1.53, "C10–F11": 1.35, "C10–F12": 1.35, "C10–F13": 1.37, "C5–C14": 1.54, "C14–F15": 1.35, "C14–F16": 1.36, "C14–F17": 1.36}, "bader_charge_e": -1.29, "bader_charges_e": {"Ru1": 0.48, "C2": 0.69, "O3": -1.08, "O4": -1.03, "C5": 0.56, "C6": -0.12, "C8": 0.43, "O9": -0.96, "C10": 1.73, "F11": -0.61, "F12": -0.64, "F13": -0.64, "C14": 1.73, "F15": -0.61, "F16": -0.64, "F17": -0.65}, "work_function_eV": {"clean": 5.29, "with_it": 5.62}, "d_band_centre_of_the_bonded_atoms_when_clean_eV": -1.46, "largest_move_of_a_slab_atom_Å": 0.17, "wavenumbers_cm-1": "43 46 52 53 59 66 82 95 106 122 156 169 188 210 219 238 270 296 321 357 373 377 392 407 412 450 461 501 508 545 569 597 608 679 723 760 798 879 962 985 1046 1051 1081 1087 1148 1158 1198 1235 1365 1778 3055", "poses_and_their_eV_above_it_on_the_structures_mesh": [["Ru to 3 Ru; C to 1 Ru (×4); O to 2 Ru", 0.0], ["Ru to 3 Ru; C to 1 Ru (×4); O to 1 Ru", 0.09], ["Ru to 3 Ru; C to 3 Ru; O to 1 Ru (×2); C to 1 Ru (×2)", 0.18]], "structure_Å": "Ru1 0.00 0.00 1.87; C2 -1.87 -0.81 2.13; O3 -2.45 -1.05 3.14; O4 1.77 0.06 2.72; C5 2.94 -0.54 2.38; C6 4.15 0.21 2.14; H7 5.06 -0.25 2.53; C8 4.27 1.68 1.98; O9 3.12 2.42 1.75; C10 5.16 2.34 3.04; F11 4.52 2.40 4.23; F12 6.31 1.65 3.23; F13 5.50 3.62 2.71; C14 3.12 -1.83 3.18; F15 3.01 -1.59 4.51; F16 2.16 -2.76 2.88; F17 4.33 -2.43 2.99; Ru(s) -1.85 -0.90 0.13; Ru(s) 0.96 -0.97 -0.05; Ru(s) -0.47 1.57 0.07; Ru(s) 3.56 -0.88 0.16; Ru(s) 5.01 1.44 0.00; Ru(s) 3.59 3.78 0.04; Ru(s) 2.27 1.52 -0.02"}, "run_times": ["a search for a fragment's poses with the learned potential PET-MAD (117 atoms): 1,450 s on 16 vCPUs (Intel Xeon).", "relaxations with a learned potential, and not DFT (117 atoms): 46 s on one shared H100.", "rev-vdW-DF2 relaxation of a slab, 5 runs (100 to 117 atoms): 82 to 1,544 s each on 16 vCPUs (AMD EPYC, Intel Xeon).", "rev-vdW-DF2 single point on a slab, with a search for lower electronic states, 4 runs (100 to 117 atoms): 47 to 1,399 s each on 16 vCPUs (AMD EPYC, Intel Xeon).", "r²SCAN+rVV10 single point on a slab, with a search for lower electronic states, 2 runs (100 to 117 atoms): 266 to 433 s each on 16 vCPUs (AMD EPYC).", "optB88-vdW single point on a slab, with a search for lower electronic states, 2 runs (100 to 117 atoms): 78 to 132 s each on 16 vCPUs (AMD EPYC).", "RPBE single point on a slab, with a search for lower electronic states, 2 runs (100 to 117 atoms): 54 to 95 s each on 16 vCPUs (AMD EPYC).", "rev-vdW-DF2 force constants of an adsorbate by finite differences in the DFT code, 3 runs (117 atoms): 1,711 to 3,484 s each on 16 vCPUs (Intel Xeon)."]}